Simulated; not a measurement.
{"formula": "MgZnO2", "space_group": "Pmc2_1", "property": "spontaneous polarisation and its reversal", "method": {"name": "r²SCAN, by the Berry phase along a path from a relaxed non-polar structure, at 0 K", "program": "The DFT code, with our own scripts for that structure, the path, the branch and the barrier", "known_error": "In our tests on 22 ferroelectric phases, the polarisation at 0 K was typically 28% from the one measured at finite temperature and usually too high, by half or more in all five with barriers under 5 meV per atom. At worst it was 6.6 times the measured one in SrBi₂Ta₂O₉ and 3.5 times in Sn₂P₂S₆, or 1.9 and 2.3 times other published values, which we took up only after seeing those misses. No measurement tests the barrier or the field."}, "notes": ["The polarisation is the change from the reference, a non-polar structure halfway to the reversed crystal, on the one branch that the Berry phase follows over 7 points of a path from there to the crystal, which are interpolated and not relaxed. It is the charge that this route carries, and one that moves other atoms, or turns whole molecules, can give another size or the opposite sign.", "The reference was relaxed with its symmetry held, and is given with its own axes, origin and order of sites.", "The shifts of the crystal's sites run from the reference to the crystal, and are measured from the mean of the O atoms.", "The ideal field comes from the path's steepest slope of the energy against the polarisation, with the whole crystal turning over at once. Real crystals switch at far lower fields, by moving the walls between domains, if they don't break down first.", "Of three far references that were found, DFT was given only the one that a learned potential, PET-OMat, chose after relaxing each itself. No value here is the potential's.", "The remaining notes are on the crystal's structure and ground state.", "The gap in r²SCAN is typically 20 to 30% too narrow, by our tests."], "caution": "Some of these results are doubtful; see the notes after them.", "values": {"spontaneous_polarisation_μC_per_cm2": 80.8, "switching_barrier_upper_bound_meV_per_atom": 27.6, "polar_well_depth_upper_bound_meV_per_atom": -4.4, "ideal_switching_field_upper_bound_MV_per_cm": 17.6, "its_components_along_the_axes_μC_per_cm2": {"c": -80.8}, "quanta_between_branches_μC_per_cm2": {"c": 87.4}, "shifts_along_the_polarisation_Å": {"Mg": 0.59, "Zn": 0.59, "O1": 0.0, "O2": 0.0}, "reference_band_gap_eV": 2.09, "reference_energy_above_the_crystal_meV_per_atom": 9.2, "reference_structure": {"space_group": "Pmma", "cell": {"a": 4.284, "b": 3.475, "c": 5.989}, "sites": [["Mg", "2e", 0.25, 0, 0.1703], ["Zn", "2f", 0.25, 0.5, 0.6658], ["O", "2e", 0.25, 0, 0.8356], ["O", "2f", 0.25, 0.5, 0.3321]]}}, "structure": {"cell": {"a": 3.265, "b": 5.614, "c": 5.153}, "sites": [["Mg", "2a", 0, 0.1706, 0], ["Zn", "2b", 0.5, 0.3329, 0.5002], ["O", "2a", 0, 0.1638, 0.6163], ["O", "2b", 0.5, 0.3324, 0.1146]], "relaxed_in": "r²SCAN", "starting_structure": "an ordered model of a disordered alloy, made by putting other elements into a structure from the Materials Project or the Crystallography Open Database and relaxing it with the learned potential PET-OMat"}, "ground_state": {"method": "r²SCAN", "program": "dft", "energy_above_hull_meV_per_atom": 51, "magnetic_order": "none"}, "notes_on_the_results": {"notes": ["The path has a hump, 49% of the way from the crystal to the reference. It may be far smaller or absent on a better path, and another route could be easier. Without the hump, the barrier would be the reference's own height.", "The path has a gap at every point that was calculated.", "Another reference, in space group P4/mmm, lies 4.4 meV per atom below the crystal, so the crystal is at best metastable, and its polar well's depth is negative by at least that much. Its unrelaxed path's barrier is 117 meV per atom from the crystal's side and 121 from that lower structure's. It gives the same polarisation.", "The search went on to far references, which take a large shear, or a shift of over 1.2 Å for some atom or 0.56 Å as a root mean square. Their paths' values are printed only for comparison, since a real crystal may well not switch by so long a route.", "A far one, in space group C2/m, lies 4.0 meV per atom below the crystal. Its unrelaxed path's barrier is 438 meV per atom from the crystal's side and 442 from that lower structure's, and it carries 94.1 μC/cm²."]}, "run_times": {"this_property": ["r²SCAN relaxation, 6 runs (8 atoms): from 5 s (96 k-points, 2 steps) to 13 s (90 k-points, 13 steps) on 4 vCPUs (AMD EPYC), summing to 46 s.", "r²SCAN single point, 4 runs: from 4 s (4 atoms, 972 k-points) to 8 s (8 atoms, 600 k-points) on 4 vCPUs (AMD EPYC), summing to 24 s.", "r²SCAN single point with band energies, 7 runs: from 4 s (4 atoms, 216 k-points, bands at 158 k-points) to 8 s (8 atoms, 128 k-points, bands at 226 k-points) on 4 vCPUs (AMD EPYC), summing to 38 s.", "r²SCAN single point with Berry-phase polarisation, 24 runs (8 atoms): from 14 s (480 k-points) to 43 s (405 k-points) on 4 vCPUs (AMD EPYC), summing to 12 min.", "The learned potential PET-OMat, screening of polarisation-switching paths (8 atoms, 3 paths): 20 s on 4 vCPUs (AMD EPYC).", "Together these used 55 vCPU-minutes."]}}